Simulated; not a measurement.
{"formula": "SiAs2", "space_group": "Pbam", "property": "point defect", "of": {"defect": "interstitial H"}, "method": {"name": "r²SCAN+rVV10 supercell at one k-point, searched from several starting structures in PBEsol, corrected for its size, and set against HSE06's band edges", "program": "VASP 6.6.1, with our DFT code for the band edges and the permittivity, and pydefect 0.10.1 for the correction", "known_error": "Hydrogen's levels were 0.07 eV from measured ones on average in eight semiconductors; formation energies were 0.5 eV off for Schottky and Frenkel pairs, nearly all in halides, and a like calculation of neutral oxygen vacancies was 0.8 eV off."}, "notes": ["Charges from +1 to −1 were calculated, in a supercell of 72 atoms whose images lie 10.2 Å apart. There, at one mean-value k-point, away from Γ, VASP relaxed 13 defect structures with PBEsol, and then, with r²SCAN+rVV10, the best at each charge that the defect held. A relaxation stops, often at its first step in the second functional, once it is predicted to gain under 4 meV more in the first or 8 meV in the second, and that gain is counted. One that runs out of steps may have up to 50 meV left. The size correction (after Kumagai and Oba) uses a static permittivity of 9.1 to 12.5 by axis.", "H₂ is taken as no richer than at 1000 K and 1 bar, and all else is at 0 K.", "Only its likeliest places were calculated, so a lower one may have been missed. Only the nearest neighbours are listed, so longer bonds may be left out.", "The remaining notes are on the crystal's structure and ground state.", "The gap in r²SCAN+rVV10 is typically 20 to 30% too narrow, by our tests."], "values": {"host_band_gap_eV": 1.5, "stable_charges": [1, -1], "transition_levels": [{"charges": "+1/-1", "above_valence_band_eV": 0.76, "below_conduction_band_eV": 0.74}], "formation_energy_with_fermi_level_at_valence_band_top_eV": {"+1": 0.93, "0": 2.29, "-1": 2.44}, "formation_energy_with_fermi_level_in_mid_gap_eV": 1.68, "growth_for_these_energies": {"favours_the_defect": "most", "chemical_potentials_from_elements_at_0_K_eV": {"H": -0.71}, "in_equilibrium_with": ["H₂ gas at 1000 K and 1 bar"]}}, "structure": {"cell": {"a": 10.171, "b": 15.047, "c": 3.65}, "sites": [["Si", "4g", 0.0918, 0.1462, 0], ["Si", "4h", 0.1897, 0.7641, 0.5], ["As", "4g", 0.1671, 0.2942, 0], ["As", "4g", 0.2277, 0.5449, 0], ["As", "4h", 0.0472, 0.8896, 0.5], ["As", "4h", 0.0983, 0.6141, 0.5]], "relaxed_in": "r²SCAN+rVV10", "starting_structure": "a calculated one from the Materials Project"}, "ground_state": {"method": "r²SCAN+rVV10", "program": "our DFT code", "energy_above_hull_meV_per_atom": 0, "magnetic_order": "none"}, "notes_on_the_results": {"notes": ["Aligned by the mean electrostatic potential, HSE06's valence-band top lies 0.16 eV below r²SCAN+rVV10's, and its conduction-band bottom 0.19 eV above r²SCAN+rVV10's, whose gap is 1.15 eV with the supercell's settings. Unless it is said below, a deep level stays put while those edges move, so its depth changes by that edge's shift.", "The level (+1/−1) takes more than one electron at once (negative U), and there the charge 0 lies 0.61 eV higher.", "At a charge of +1, it has 1 As at 1.51 Å. At a charge of −1, it has 1 Si at 1.62 Å."]}, "run_times": {"this_property": ["Our DFT code, r²SCAN single point (24 atoms, 20 k-points): 8 s on 16 vCPUs (AMD EPYC).", "Our DFT code, r²SCAN single point (24 atoms, 72 k-points): 31 s on 4 vCPUs (Intel Xeon 6975P-C).", "Our DFT code, r²SCAN single point with band energies, 4 runs (24 atoms): from 23 s (20 k-points, bands at 15 k-points) to 31 s (20 k-points, bands at 7 k-points) on 4 vCPUs, summing to 1.9 min.", "Our DFT code, HSE06 single point with band energies (24 atoms, 32 k-points, bands at 2 k-points): 4.0 min on 32 vCPUs (AMD EPYC).", "Our DFT code, r²SCAN DFPT Γ-point phonons, permittivity and Born charges with their ground state (24 atoms, 40 k-points, further k-points of its own for the field's response): 4.3 min on 16 vCPUs (AMD EPYC).", "pydefect, finite-size charge corrections, 13 runs: 2 to 3 s each on 4 vCPUs (AMD EPYC), summing to 28 s.", "Its runs, timed or not, include those on the perfect crystal, and any on an element, but not those behind its hull of competing phases."]}}